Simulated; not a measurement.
{"formula": "Sr3Lu2O6", "space_group": "I4/mmm", "property": "Seebeck coefficient against doping and temperature", "of": {"carriers": "holes"}, "method": {"name": "Boltzmann equation at a constant relaxation time, on HSE06's bands with spin–orbit coupling", "program": "The DFT code and BoltzTraP2 26.3.1", "known_error": "In our only tests with gaps over 1 eV in r²SCAN, on three oxides and TiCoSb, whose gaps reach 2.2 eV, it fell short of all 14 measured coefficients, typically by a third. Our tests had bands that were fitted to HSE06's levels at fewer k-points. Our checks add no k-points between the lines that a note describes, so a value can occasionally be off by several times what they show, above all where many bands cross near an edge, as in a supercell."}, "notes": ["Each mass is that of one parabolic band with as many holes and the same conductivity or Seebeck coefficient.", "While one sign of carrier conducts, the coefficient depends on how the relaxation time changes with energy, and not on its length. The second set of values has scattering in proportion to the density of states, which in doped crystals missed measurements by more, nearly always falling short, and sometimes had the wrong sign.", "Doping only moves the Fermi level in the static crystal's bands, which is crude at 10²¹ per cm³. Phonon drag and polarons are left out, and whether the crystal can be so doped or so heated isn't calculated.", "The remaining notes are on the crystal's structure and ground state.", "The gap in r²SCAN is typically 20 to 30% too narrow, by our tests."], "caution": "Some of these results are doubtful; see the notes after them.", "values": {"net_doping_per_cm3": [1e+18, 1e+19, 1e+20, 1e+21], "seebeck_coefficient_microvolt_per_K": {"300 K": [648, 450, 256, 109], "600 K": [758, 559, 363, 184], "900 K": [814, 616, 419, 228]}, "seebeck_coefficient_with_scattering_by_density_of_states_microvolt_per_K": {"300 K": [595, 397, 205, 48], "600 K": [685, 487, 290, 114], "900 K": [744, 545, 348, 162]}, "seebeck_coefficient_by_axis_microvolt_per_K": {"a": {"300 K": [649, 451, 257, 109], "600 K": [758, 560, 364, 184], "900 K": [814, 616, 418, 227]}, "c": {"300 K": [569, 371, 177, 30], "600 K": [688, 491, 298, 166], "900 K": [893, 695, 504, 362]}}, "conductivity_over_relaxation_time_1e18_per_ohm_m_s": {"300 K": [0.017, 0.17, 1.7, 15], "600 K": [0.015, 0.15, 1.5, 14], "900 K": [0.013, 0.13, 1.3, 12]}, "conductivity_over_relaxation_time_by_axis_1e18_per_ohm_m_s": {"a": {"300 K": [0.025, 0.25, 2.5, 22], "600 K": [0.022, 0.22, 2.2, 21], "900 K": [0.019, 0.19, 1.9, 18]}, "c": {"300 K": [0.00064, 0.0062, 0.053, 0.2], "600 K": [0.00028, 0.0028, 0.026, 0.17], "900 K": [0.00024, 0.0024, 0.024, 0.22]}}, "fermi_level_below_the_valence_band_top_eV": {"300 K": [-0.13, -0.07, -0.01, 0.1], "600 K": [-0.32, -0.2, -0.08, 0.06], "900 K": [-0.54, -0.36, -0.18, 0.01]}, "conductivity_mass_in_electron_masses": {"300 K": [1.7, 1.7, 1.7, 1.9], "600 K": [1.9, 1.9, 1.9, 2.0], "900 K": [2.2, 2.2, 2.2, 2.3]}, "seebeck_mass_in_electron_masses": {"300 K": [3.3, 3.3, 3.3, 4.0], "600 K": [3.9, 3.9, 3.9, 4.2], "900 K": [4.0, 4.0, 4.0, 4.1]}, "highest_power_factor_over_relaxation_time_1e10_W_per_m_K2_s": {"300 K": 18, "600 K": 47, "900 K": 64}, "doping_at_that_power_factor_per_cm3": {"300 K": 1e+21, "600 K": 1e+21, "900 K": 1e+21}, "seebeck_coefficient_at_that_power_factor_microvolt_per_K": {"300 K": 109, "600 K": 184, "900 K": 228}, "gap_of_these_bands_eV": 4.23}, "structure": {"cell": {"a": 4.215, "c": 20.238}, "sites": [["Sr", "2a", 0, 0, 0], ["Sr", "4e", 0, 0, 0.1819], ["Lu", "4e", 0, 0, 0.3996], ["O", "4e", 0, 0, 0.2982], ["O", "8g", 0, 0.5, 0.0806]], "relaxed_in": "r²SCAN", "starting_structure": "a guess, made by putting other elements into a structure that a learned potential had relaxed, and scaling its cell"}, "ground_state": {"method": "r²SCAN", "program": "dft", "energy_above_hull_meV_per_atom": 125, "magnetic_order": "none"}, "notes_on_the_results": {"notes": ["HSE06's levels were calculated at every k-point. A rough fit to them, from r²SCAN's bands, served only to choose the first of those k-points.", "The bands have a gap of 4.23 eV, against a gap of 2.89 eV in r²SCAN with spin–orbit coupling.", "Within 0.3 eV of their top, the valence bands have maxima at the zone-boundary point k = (0, 0, 1) (one valley), at the zone-boundary point k = (0.5, 0.5, 0) (one valley, 0.01 eV lower), at Γ (one valley, 0.07 eV lower), at the zone-boundary point k = (0, 0, 1) (one valley, 0.12 eV lower) and further off at other points. Here k is in the reciprocal axes of the conventional cell. Valleys with a barrier of under 15 meV between them count as one. Where two bands cross, the interpolation can make the crossing look like a valley.", "The sums count the calculated bands' states within 1.2 eV of the band edges, with BoltzTraP2's limit on the Fermi function's argument (fd._FD_XMAX) set to 60. For the second set, our script finds the mean squared velocity at each energy in bins of 0.005 meV, on up to eight randomly shifted k-meshes.", "BoltzTraP2 interpolated the bands from 225 k-points that symmetry leaves distinct, and misses further points near the edges by about 1 meV. The crystal's lattice planes lie up to 10.1 Å apart, so each k-point near a band edge was put on a line of 12 across the zone, at right angles to those planes. As a check, the sums were repeated with lines of half as many, and with a Fourier series that is smoother from one line to the next, each time with other random shifts. That changes the given tables of Seebeck coefficients and conductivities by 3% or less, with a coefficient's size taken as at least 86 μV/K and at most 500.", "The values without an axis are for grains of all orientations side by side. It can conduct under 5% as well along c as it does at best, so the coefficient there is of little use.", "The highest power factor is sought among the dopings of 10¹⁷ to 10²¹ per cm³ that give the coefficient the carriers' own sign, and leave the Fermi level within 0.5 eV of the gap. At 300, 600 and 900 K it is still rising at one of those limits."]}, "run_times": {"this_property": ["r²SCAN+SOC single point with band energies, 4 runs (11 atoms, 64 k-points): from 10 s (bands at 19 k-points) to 17 s (bands at 66 k-points) on 16 vCPUs (AMD EPYC), summing to 51 s.", "r²SCAN+SOC single point with band energies, 2 runs (11 atoms, 64 k-points): 16 s (bands at 6 k-points) and 19 s (bands at 3 k-points) on 4 vCPUs (AMD EPYC).", "Gaussian-process model of a hybrid's correction to the bands, 5 runs: 1 to 2 s each on 4 vCPUs (AMD EPYC), summing to 9 s.", "HSE06+SOC single point with band energies, 4 runs (11 atoms, 25 k-points, light settings): from 52 s to 70 s (both of those: bands at 12 k-points) on 16 vCPUs (AMD EPYC), summing to 4.3 min.", "HSE06+SOC single point with band energies, 2 runs (11 atoms, 25 k-points, light settings): 7.6 min (bands at 123 k-points) and 28 min (bands at 133 k-points) on 16 vCPUs (Intel Xeon).", "BoltzTraP2, band interpolation and Boltzmann transport, 3 runs (11 atoms, 10 bands): from 21 s (149 irreducible k-points) to 31 s (225 irreducible k-points) on 4 vCPUs (AMD EPYC), summing to 77 s.", "BoltzTraP2, band interpolation and search for valleys (11 atoms, 10 bands, 90 irreducible k-points): 5 s on 4 vCPUs (AMD EPYC).", "Together these used 11 vCPU-hours."]}}